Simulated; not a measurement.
{"formula": "CuIn5Se8", "space_group": "P-42m", "property": "effective masses", "method": {"name": "r²SCAN+rVV10 without spin–orbit coupling or phonons, as the bare bands' conductivity masses, averaged over each edge's carriers at 300 K", "program": "The DFT code and BoltzTraP2 26.3.1"}, "notes": ["A carrier's mass is the harmonic mean over directions.", "The distance to the next band is the least at one k-point, among the states within 0.1 eV of the edge.", "Spin–orbit coupling on its heavy atoms can change the masses markedly.", "Spin–orbit coupling splits a degenerate valence top, and can make the holes' density-of-states mass lighter.", "The remaining notes are on the crystal's structure and ground state.", "r²SCAN+rVV10 puts Cu's and Ag's filled d levels too high, so such a compound's gap is typically 0.6 to 1.1 eV too narrow, and can close."], "caution": "Some of these results are doubtful; see the notes after them.", "structure": {"cell": {"a": 5.78, "c": 11.51}, "sites": [["Cu", "1a", 0, 0, 0], ["In", "1b", 0.5, 0.5, 0.5], ["In", "4m", 0, 0.5, 0.2378], ["Se", "4n", 0.2263, 0.2263, 0.3842], ["Se", "4n", 0.2583, 0.2583, 0.8963]], "relaxed_in": "r²SCAN+rVV10", "starting_structure": "a calculated one from the Materials Project"}, "values": {"electron_mass_mₑ": 0.13, "electron_masses_by_direction_mₑ": {"in the ab plane": 0.12, "along c": 0.15}, "electron_density_of_states_mass_mₑ": 0.12, "effective_density_of_conduction_states_at_300_K_per_cm3": 1e+18, "conduction_bottom_at": "Γ", "distance_to_the_next_conduction_band_eV": 1.13, "hole_mass_mₑ": 1.6, "hole_masses_by_direction_mₑ": {"in the ab plane": 1.1, "along c": 9.3}, "hole_density_of_states_mass_mₑ": 6.8, "effective_density_of_valence_states_at_300_K_per_cm3": 4.5e+20, "valence_top_at": "Γ", "distance_to_the_next_valence_band_eV": 0.0}, "ground_state": {"method": "r²SCAN+rVV10", "program": "dft", "energy_above_hull_meV_per_atom": 1, "magnetic_order": "none"}, "notes_on_the_results": {"notes": ["Two bands meet at the valence top.", "The gap of these bands, 0.48 eV, is well under HSE06's with spin–orbit coupling, 1.09, so a light band's mass is probably too light."], "on_the_method": {"known_error": "These bands' gap is far from HSE06's, which our tests don't cover, and a light band's mass can then be off by a factor of two or more."}}, "run_times": {"this_property": ["r²SCAN+rVV10 single point with band energies, 6 runs (14 atoms, 64 k-points): from 13 s (bands at 24 k-points) to 60 s (bands at 320 k-points) on 16 vCPUs (AMD EPYC), summing to 4.4 min.", "r²SCAN+rVV10 single point with band energies (14 atoms, 64 k-points, bands at 1 k-point): 23 s on 4 vCPUs (AMD EPYC).", "BoltzTraP2, band interpolation and Boltzmann transport (14 atoms, 4 bands, 465 irreducible k-points): 13 s on 4 vCPUs (AMD EPYC).", "Together these used 73 vCPU-minutes."]}}